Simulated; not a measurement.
{"formula": "Al2SiSe", "space_group": "I-42d", "property": "Seebeck coefficient against doping and temperature", "of": {"carriers": "electrons"}, "method": {"name": "Boltzmann equation at a constant relaxation time, on r²SCAN's bands with spin–orbit coupling", "program": "The DFT code and BoltzTraP2 26.3.1", "known_error": "In our only tests with gaps over 1 eV in r²SCAN, on three oxides and TiCoSb, whose gaps reach 2.2 eV, it fell short of all 14 measured coefficients, typically by a third."}, "notes": ["BoltzTraP2 interpolated the bands from 326 k-points that symmetry leaves distinct, and misses further points near the edges by about 1 meV.", "Each mass is that of one parabolic band with as many electrons and the same conductivity or Seebeck coefficient.", "The values without an axis are for grains of all orientations side by side.", "While one sign of carrier conducts, the coefficient depends on how the relaxation time changes with energy, and not on its length. The second set of values has scattering in proportion to the density of states, which in doped crystals missed measurements by more, nearly always falling short, and sometimes had the wrong sign.", "Doping only moves the Fermi level in the static crystal's bands, which is crude at 10²¹ per cm³. Phonon drag and polarons are left out, and whether the crystal can be so doped or so heated isn't calculated.", "The remaining notes are on the crystal's structure and ground state.", "The gap in r²SCAN is typically 20 to 30% too narrow, by our tests."], "structure": {"cell": {"a": 5.702, "c": 11.528}, "sites": [["Al", "8d", 0.2298, 0.25, 0.125], ["Si", "4a", 0, 0, 0], ["Se", "4b", 0, 0, 0.5]], "relaxed_in": "r²SCAN", "starting_structure": "a calculated one from the Alexandria database"}, "values": {"net_doping_per_cm3": [1e+18, 1e+19, 1e+20, 1e+21], "seebeck_coefficient_microvolt_per_K": {"300 K": [-439, -249, -102, -28], "600 K": [-551, -355, -178, -59], "900 K": [-615, -419, -231, -89]}, "seebeck_coefficient_with_scattering_by_density_of_states_microvolt_per_K": {"300 K": [-374, -188, -52, -13], "600 K": [-474, -280, -110, -27], "900 K": [-536, -340, -158, -42]}, "seebeck_coefficient_by_axis_microvolt_per_K": {"a": {"300 K": [-441, -250, -107, -30], "600 K": [-558, -362, -186, -62], "900 K": [-625, -428, -240, -92]}, "c": {"300 K": [-436, -246, -93, -23], "600 K": [-536, -340, -160, -48], "900 K": [-594, -397, -209, -78]}}, "conductivity_over_relaxation_time_1e18_per_ohm_m_s": {"300 K": [0.063, 0.63, 6.1, 48], "600 K": [0.06, 0.6, 5.9, 48], "900 K": [0.057, 0.57, 5.6, 47]}, "conductivity_over_relaxation_time_by_axis_1e18_per_ohm_m_s": {"a": {"300 K": [0.062, 0.61, 6.0, 57], "600 K": [0.061, 0.6, 6.0, 55], "900 K": [0.06, 0.6, 5.9, 54]}, "c": {"300 K": [0.067, 0.66, 6.2, 32], "600 K": [0.06, 0.59, 5.5, 32], "900 K": [0.052, 0.52, 4.8, 32]}}, "undoped_seebeck_coefficient_microvolt_per_K": {"900 K": -241}, "undoped_seebeck_coefficient_with_scattering_by_density_of_states_microvolt_per_K": {"900 K": -747}, "undoped_seebeck_coefficient_by_axis_microvolt_per_K": {"a": {"900 K": -262}, "c": {"900 K": -194}}, "undoped_conductivity_over_relaxation_time_1e18_per_ohm_m_s": {"900 K": 0.0018}, "undoped_conductivity_over_relaxation_time_by_axis_1e18_per_ohm_m_s": {"a": {"900 K": 0.0019}, "c": {"900 K": 0.0017}}, "undoped_carriers_of_each_sign_per_cm3": {"900 K": 2.1e+16}, "fermi_level_above_the_conduction_band_bottom_eV": {"300 K": [-0.07, 0.0, 0.11, 0.38], "600 K": [-0.19, -0.07, 0.08, 0.38], "900 K": [-0.34, -0.16, 0.04, 0.36]}, "conductivity_mass_in_electron_masses": {"300 K": [0.44, 0.45, 0.46, 0.58], "600 K": [0.47, 0.47, 0.48, 0.59], "900 K": [0.49, 0.49, 0.51, 0.6]}, "seebeck_mass_in_electron_masses": {"300 K": [0.65, 0.67, 0.8, 0.95], "600 K": [0.78, 0.79, 0.85, 0.99], "900 K": [0.86, 0.87, 0.9, 1.0]}, "highest_power_factor_over_relaxation_time_1e10_W_per_m_K2_s": {"300 K": 6.7, "600 K": 21, "900 K": 39}, "doping_at_that_power_factor_per_cm3": {"300 K": 2e+20, "600 K": 3e+20, "900 K": 5e+20}, "seebeck_coefficient_at_that_power_factor_microvolt_per_K": {"300 K": -76, "600 K": -118, "900 K": -128}, "with_a_coefficient_of_at_least_100_microvolt_per_K": {"highest_power_factor_over_relaxation_time_1e10_W_per_m_K2_s": {"300 K": 6.4}, "doping_at_that_power_factor_per_cm3": {"300 K": 1e+20}, "seebeck_coefficient_at_that_power_factor_microvolt_per_K": {"300 K": -101}}, "gap_of_these_bands_eV": 1.45}, "ground_state": {"method": "r²SCAN", "program": "dft", "energy_above_hull_meV_per_atom": 71, "magnetic_order": "none"}, "notes_on_the_results": {"notes": ["The bands have a gap of 1.45 eV, against a gap of 1.46 eV without spin–orbit coupling.", "Within 0.3 eV of their bottom, the conduction bands have minima at a point near k = (0, 0, 0.92) (one valley) and at Γ (one valley, 0.11 eV higher). Here k is in the reciprocal axes of the conventional cell. Valleys with a barrier of under 15 meV between them count as one.", "The undoped values hang on the gap, and the coefficient above all on the assumption that electrons and holes have the same relaxation time. At 900 K they hold only for a perfect crystal, since a real one's defects can outnumber so few carriers. At 300 and 600 K the gap is too wide for the sums to give them.", "The highest power factor is sought among the dopings of 10¹⁷ to 10²¹ per cm³ that give the coefficient the carriers' own sign, and leave the Fermi level within 0.5 eV of the gap. At 300 K its coefficient is under 100 μV/K in size, so the carriers' own conduction of heat would leave a poor thermoelectric."]}, "run_times": {"this_property": ["r²SCAN+SOC single point with band energies, 3 runs (8 atoms, 75 k-points): from 9 s (bands at 27 k-points) to 26 s (bands at 124 k-points) on 16 vCPUs (AMD EPYC), summing to 60 s.", "r²SCAN+SOC single point with band energies (8 atoms, 75 k-points, bands at 13 k-points): 12 s on 4 vCPUs (AMD EPYC).", "BoltzTraP2, band interpolation and Boltzmann transport (8 atoms, 18 bands, 326 irreducible k-points): 12 s on 4 vCPUs (Intel Xeon).", "BoltzTraP2, band interpolation and search for valleys (8 atoms, 18 bands, 326 irreducible k-points): 11 s on 4 vCPUs (Intel Xeon).", "Together these used 18 vCPU-minutes."]}}